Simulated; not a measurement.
{"formula": "CsRbSnI4", "space_group": "I4mm", "property": "spin–orbit splittings at the band edges", "method": {"name": "r²SCAN with spin–orbit coupling", "program": "dft", "known_error": "In our tests on 11 semiconductors with no atom heavier than tellurium, r²SCAN's split-off energies were typically 5% under the measured ones (in Carrier and Wei, arXiv:cond-mat/0403409), while its gaps are usually too narrow, and its spin splittings have had only one test against measurement (Sakano et al., arXiv:1205.3005)."}, "notes": ["The bands, and so the gap, were made self-consistent with spin–orbit coupling, with no atom moved.", "Coordinates of k are in the reciprocal axes of the conventional cell.", "The remaining notes are on the crystal's structure and ground state.", "With spin–orbit coupling a gap in r²SCAN+rVV10 is usually too narrow, so it needn't be nearer the real one than the gap without."], "caution": "The crystal's structure or ground state is in some doubt; see the notes after the results.", "structure": {"cell": {"a": 6.091, "c": 18.753}, "sites": [["Cs", "2a", 0, 0, 0], ["Rb", "2a", 0, 0, 0.2733], ["Sn", "2a", 0, 0, 0.6367], ["I", "2a", 0, 0, 0.4668], ["I", "2a", 0, 0, 0.8025], ["I", "4b", 0, 0.5, 0.1401]], "relaxed_in": "r²SCAN+rVV10", "starting_structure": "a calculated one from the Alexandria database"}, "values": {"r²SCAN_gap_without_the_coupling_eV": 0.95, "r²SCAN_gap_with_the_coupling_eV": 0.74, "valence_top_at": "near k = (0.5, 0.5, 0.1)", "conduction_bottom_at": "near k = (0.5, 0.5, 0.1)", "valence_spin_splitting_meV": 2, "valence_spin_splitting_coefficient_α_eV_Å": 0.34, "conduction_spin_splitting_meV": 2, "conduction_spin_splitting_coefficient_α_eV_Å": 0.33}, "ground_state": {"method": "r²SCAN+rVV10", "program": "dft", "energy_above_hull_meV_per_atom": 49, "magnetic_order": "none"}, "notes_on_the_results": {"notes": ["Without the coupling, neither edge is a threefold level that lies clear of the other bands, so no split-off energy is given.", "Spins at the valence edge: the band's two branches lie 2.2 meV apart. The edge lies 0.034 Å⁻¹ from the zone-boundary point k = (0.5, 0.5, 0), where time reversal makes them meet, and under 1 meV higher than the band there. Near that point they part by 2αk, with a linear coefficient α of 0.34 eV Å along [1 1 0], 0.27 along [1 −1 0], and next to nothing at right angles to both. The edge was found in a direction in which α is under 0.05 eV Å. The spins circle round the point at right angles to k, in Rashba's pattern. Their component along any one axis makes up at most 62% of their squared length, with each direction of k weighted by its splitting squared. The points that are equivalent to it, or nearly, have other axes, and over them all the share is 50%. Rashba's pattern makes up 99% of the spins' squared length, with the same weights.", "Spins at the conduction edge: the band's two branches lie 2.1 meV apart. The edge lies 0.034 Å⁻¹ from the zone-boundary point k = (0.5, 0.5, 0), where time reversal makes them meet, and under 1 meV lower than the band there. Near that point they part by 2αk, with a linear coefficient α of 0.33 eV Å along [1 1 0], 0.26 along [1 −1 0], and next to nothing at right angles to both. The edge was found in a direction in which α is under 0.05 eV Å. The spins turn the opposite way to k as k goes round the point, in Dresselhaus's pattern. Their component along any one axis makes up at most 66% of their squared length, with each direction of k weighted by its splitting squared. The points that are equivalent to it, or nearly, have other axes, and over them all the share is 50%. Rashba's pattern makes up 3% of the spins' squared length, with the same weights.", "The remaining notes are on the crystal's structure and ground state.", "At its size, the gap in r²SCAN+rVV10 is typically 20 to 40% too narrow, by our tests, and can be under half the real one."]}, "run_times": {"this_property": ["r²SCAN single point, 2 runs (7 atoms): 10 s (32 k-points) and 18 s (147 k-points) on 4 vCPUs (Intel Xeon).", "r²SCAN single point with band energies, 4 runs (7 atoms, 32 k-points): from 7 s (bands at 5 k-points) to 21 s (bands at 41 k-points) on 4 vCPUs (Intel Xeon), summing to 49 s.", "r²SCAN+SOC single point with band energies (7 atoms, 32 k-points, with a search for the band edges over many further k-points): 36 s on 16 vCPUs (Intel Xeon).", "Together these used 15 vCPU-minutes."]}}